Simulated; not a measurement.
{"formula": "HfPd3", "space_group": "P6_3/mmc", "property": "relaxed structure and ground state", "method": {"name": "revPBE", "program": "dft", "in_general": "The crystal is relaxed with density functional theory in a plane-wave PAW code, using revPBE, a GGA functional, with spin. DFT starts from a learned potential's guess (PET-MAD or PET-OMat) where that lies near the starting structure, and from the starting structure too where the guess goes far. A few collinear magnetic orders are tried wherever a moment survives, and the relaxation keeps the starting symmetry unless such an order lowers it. All this is at 0 K, for perfectly ordered crystals, without zero-point energy, spin–orbit coupling, a Hubbard U or long-range dispersion forces."}, "values": {"volume_Å3_per_atom": 16.46, "density_g_per_cm3": 12.56, "formation_energy_eV_per_atom": -0.846, "band_gap_eV": 0.0, "magnetic_order": "none"}, "structure": {"cell": {"a": 5.7, "c": 9.356}, "sites": [["Hf", "2a", 0, 0, 0], ["Hf", "2c", "1/3", "2/3", 0.25], ["Pd", "6g", 0.5, 0, 0], ["Pd", "6h", 0.8312, 0.6624, 0.25]], "relaxed_in": "revPBE", "starting_structure": "a measured one from the Crystallography Open Database", "before_relaxation": {"space_group": "P6_3/mmc", "cell": {"a": 5.595, "c": 9.192}, "sites": [["Hf", "2a", 0, 0, 0], ["Hf", "2c", "1/3", "2/3", 0.25], ["Pd", "6g", 0.5, 0, 0], ["Pd", "6h", 0.833, 0.666, 0.25]]}}, "measured": ["Measured at an unlisted temperature: a = 5.595 Å and c = 9.192 Å (Transactions of the Metallurgical Society of AIME 215, 976, 1959; COD 1523506). The relaxed volume is 5.6% larger. In the measured cell, the relaxed fractional coordinates put every atom within 0.02 Å of its measured place."], "notes_on_the_results": {"notes": ["Relaxed HfPd₃: space group P6_3/mmc, 16 atoms in the primitive cell, 16.46 Å³ per atom, 12.56 g/cm³", "Neighbours: Hf1 has 12 Pd (6 at 2.85 and 6 at 2.87 Å) [cuboctahedron]. Hf2 has 12 Pd (6 at 2.85 and 6 at 2.86 Å) [anticuboctahedron]. Pd1 has 4 Hf (2 at 2.85 and 2 at 2.86 Å) and 8 Pd at 2.85 Å [cuboctahedron]. Pd2 has 8 Pd (2 at 2.81, 4 at 2.85 and 2 at 2.89 Å) and 4 Hf (2 at 2.85 and 2 at 2.87 Å) [anticuboctahedron].", "Formation energy: −0.846 eV per atom, from hcp Hf (space group P6_3/mmc) and fcc Pd (space group Fm-3m, ferromagnetic in revPBE, unlike the real metal).", "Magnetism: no moments. No lower state came from starting with parallel spins.", "Band gap (revPBE): none, so it is a metal. Its electrons could fill whole bands, but these overlap the next by at least 1.03 eV. The density of states at the Fermi level, averaged over about 0.1 eV, is 0.17 per eV per atom."]}, "run_times": {"this_calculation": ["revPBE single point, 5 runs (16 atoms): from 13 s (144 k-points, light settings) to 32 s (486 k-points) on 4 vCPUs (Intel Xeon), summing to 1.9 min.", "revPBE relaxation (16 atoms, 196 k-points, 5 steps): 38 s on 4 vCPUs (Intel Xeon).", "revPBE single point with band energies (16 atoms, 245 k-points, bands at 90 k-points): 41 s on 16 vCPUs (Intel Xeon).", "Together these used 21 vCPU-minutes."]}}